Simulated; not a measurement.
{"formula": "Fe2F5·2H2O", "space_group": "C2/c", "property": "magnetic ordering temperature, exchange couplings and magnons", "method": {"name": "r²SCAN+U (U = 2.5 eV on Fe) fit to collinear orders' energies, with a classical Monte Carlo", "program": "The DFT code and UppASD 6.0.2", "known_error": "On oxides and fluorides with a U it was mostly too low, and came within a quarter of the measured ordering temperature for 7 of 9 in our first test but only 1 of 11 in a second, where it gave 0.1 to 2 times the measured one, and it was far too high for a ferromagnetic iodide."}, "notes": ["These values belong to the calculated collinear order, which may well not be the real one, and another order would have others.", "The couplings are from the energies of collinear orders, with the relaxed crystal held. 13 runs were made, in cells of up to 52 atoms. The k-meshes have 36 to 72 points.", "The model leaves out anisotropy, which can hold a collinear order against a small gain.", "The Curie–Weiss temperature is much rougher than an ordering temperature, and can have the wrong sign where couplings compete.", "A coupling's neighbours are the number of such pairs that an atom of its first site has, on average.", "With a U the couplings and magnons may still be too strong. Classical spins order too low, which can hide that in the temperature.", "An element's sites are numbered as they come in the structure.", "The remaining notes are on the crystal's structure and ground state.", "In our tests on five chlorides and bromides, the gap in r²SCAN with a U was up to 1.5 eV too narrow. We have tested no fluoride, whose gap may be several eV too narrow.", "r²SCAN+U can choose the wrong magnetic order, or give one to a crystal that really has none.", "With a U, an order of the d orbitals can distort a crystal far more than it really does."], "caution": "Some of these results are doubtful; see the notes after them.", "structure": {"cell": {"a": 13.242, "b": 6.562, "c": 7.48, "beta": 123.98}, "sites": [["Fe", "4a", 0, 0, 0], ["Fe", "4c", 0.25, 0.25, 0], ["O", "8f", 0.1875, 0.4478, 0.438], ["H", "8f", 0.1608, 0.3716, 0.3077], ["H", "8f", 0.1654, 0.3664, 0.5198], ["F", "4e", 0, 0.0842, 0.25], ["F", "8f", 0.124, 0.2021, 0.669], ["F", "8f", 0.1256, 0.1996, 0.0774]], "relaxed_in": "r²SCAN+U (U = 2.5 eV on Fe)", "starting_structure": "a measured one from the Crystallography Open Database"}, "values": {"neel_temperature_K": null, "mean_field_temperature_K": null, "curie_weiss_temperature_K": -255, "model_keeps_the_order": false, "magnon_bandwidth_meV": null, "mean_spins_with_what_they_induce_μB": {"Fe2": 4.0, "Fe1": 5.0}, "chief_couplings": [{"pair": "Fe2–Fe1", "distance_Å": 3.69, "neighbours": 2, "spins": "opposed", "J_meV": -11.0}, {"pair": "Fe2–Fe1", "distance_Å": 3.71, "neighbours": 2, "spins": "parallel", "J_meV": -8.6}, {"pair": "Fe2–Fe1", "distance_Å": 5.94, "neighbours": 4, "spins": "half opposed", "J_meV": -0.27}, {"pair": "Fe1–Fe1", "distance_Å": 3.74, "neighbours": 2, "spins": "opposed", "J_meV": -21.8}]}, "measured": ["Measured on Fe2F5(H2O)2 (Imma): Curie-Weiss temperature -256.1 K (powder, magnetic susceptibility).", "Measured on Fe2F5(H2O)2 (Imma): Curie-Weiss temperature -179 K (powder, magnetic susceptibility).", "Measured on Fe2F5(H2O)2 (Imma): Curie-Weiss temperature -138 K (powder, Curie-Weiss fit 94-300 K, magnetic susceptibility)."], "ground_state": {"method": "r²SCAN+U", "program": "dft", "energy_above_hull_meV_per_atom": 1, "magnetic_order": "antiferromagnetic", "kind_of_order_is_decided_in_this_method": false}, "notes_on_the_results": {"notes": ["They are fitted to E = −Σ J e·e over pairs of unit vectors, so a positive J favours parallel spins. There are 7 couplings, out to 5.9 Å, which take in those of longer bonds. Of the couplings, 2 are too small to tell from none, and taken as none. The fit misses the energies by 0.18 meV per spin, where those energies span 45 meV per spin.", "All of one atom's couplings add up to: Fe2 +4.79, Fe1 +48.3 meV. In such a sum each counts as positive where it favours this order. In the model, parallel spins lie 44 meV per spin above this order, with the structure held.", "Cooled in UppASD, the model ends in a spiral or canted state, 2.5 meV per spin below this order. That gain is 15.8% of the cooled state's energy. In that state the Fe2–Fe1 pairs at 3.71 Å that are parallel in this order have a mean cosine of −0.23, and the Fe1–Fe1 pairs at 3.74 Å that are opposed in this order have a mean cosine of −0.60.", "In a classical Monte Carlo (UppASD) the cooled state orders at 19 K, against 170 K in mean field. Since that state isn't the collinear order that was calculated, neither of its temperatures is given as a value. Many other orders have almost the same energy, and the order in which the simulated sample began may only be frozen in, so the Monte Carlo's figure is an upper bound.", "With the same couplings, quantum spins that all had one S would have mean-field and Curie–Weiss temperatures (S + 1)/S times as large as these classical ones. But the model's moments differ in size, and if the real spins do too, no such factor holds.", "The remaining notes are on the crystal's structure and ground state.", "The crystal's structure is within 0.1 Å of space group Imma.", "The crystal's relaxation began in space group Imma with 26 atoms in the primitive cell, and didn't keep that symmetry.", "The magnetic order is undecided, since the lowest states are too close to rank with confidence."]}, "run_times": {"this_property": ["r²SCAN+U single point, 13 runs (spin-polarised): from 14 s (26 atoms, 72 k-points) to 59 s (52 atoms, 36 k-points) on 16 vCPUs (AMD EPYC), summing to 8.2 min.", "UppASD, classical Heisenberg Monte Carlo temperature scan with the model's ground state (4 spins and 18 couplings per cell, supercells of some thousands of spins): 28 s on 16 vCPUs (AMD EPYC).", "Together these used 2.3 vCPU-hours."]}}